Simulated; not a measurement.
{"title": "A matched pair for the selective deposition of HfO₂: HfCl₄, with SiMe₃(NMe₂) as the inhibitor, on oxidised W and on SiO₂", "precursor": "HfCl₄ [hafnium tetrachloride]", "inhibitor": "SiMe₃(NMe₂) [(dimethylamino)trimethylsilane]", "co-reactant": "H₂O [water]", "series": ["Selective deposition: HfCl₄ [hafnium tetrachloride], after SiMe₃(NMe₂) [(dimethylamino)trimethylsilane], on two surfaces. The first is each member in turn, and the second is amorphous SiO₂ with 4.1 OH per nm²", "Selective deposition: HfCl₄ [hafnium tetrachloride], after each inhibitor, on two surfaces. The first is amorphous WO₃ with 4.1 OH per nm² (a model of tungsten's native oxide), and the second is amorphous SiO₂ with 4.1 OH per nm²"], "method": "Plane-wave PAW DFT, on periodic slabs. Learned potentials quenched any glass and proposed the poses and paths, and r²SCAN+rVV10 refined the lowest, so it gives the structures, bond lengths and charges. The other functionals' energies are single points on those structures, with hybrids only where the slab has a gap. A lower pose or path may exist, and only a few sorts of first reaction were searched. On a layer those were up to three sorts at what is left of the surface, and one attack on the inhibitor.", "known_errors": "Such calculations failed our test of whether they predict a measured selectivity. A kinetic rule, which we fixed beforehand, turned their energies into a call of growth on one surface, on the other, or with no selectivity. It was right for 22 of 50 published cases (44%), where always saying “no selectivity” is right for 25. Of the 25 selective cases it got 6 and had 3 backwards, and it called 9 of the other 25 selective. Where all the functionals agreed it was right for 19 of 38. On 24 further cases it got 11, as does that same guess. This tests the slabs, the energies and that rule together, and says nothing of any one energy's accuracy. The simpler comparisons of rates that are given here weren't tested themselves, and neither they nor the methods' agreement should be read as a forecast of whether or where a film grows. Each surface is one small, ideal patch, which is taken to stay as it is. A rate is that of the most reactive site that was found, however scarce, so a face with few such sites can seem as reactive as one with many. Steps, grain boundaries, dirt, later reactions, the precursor's decomposition in the gas and the growth of nuclei are left out, so a ratio of first steps' rates isn't a film's selectivity. This method's transition states missed our check against measurements: r²SCAN+rVV10 put 18 of 19, mostly of small molecules on silicon and metals, lower against the gas than experiments do, and was off by 0.38 eV on average (76% of their mean size, or 3.7 decades in a rate at 250 °C), and rev-vdW-DF2 by 0.30 eV (59%). A second check judged r²SCAN+rVV10's mean errors by pass marks that we fixed beforehand. Its measurements are mostly of small molecules, and its desorptions mostly of weakly bound ones, near 200 K. The 55 free-energy barriers to desorption from metals were 22% off, mostly too high, which passes, but is no better than guessing one value for all (rev-vdW-DF2 was 30% off, mostly too low, and misses). Without Au and Ag r²SCAN+rVV10's error is 32%, which would miss. The 31 on bare oxides and graphite were 18% off, which passes (rev-vdW-DF2 was 29% off, and misses). The 20 prefactors of desorption were 1.5 decades off, mostly too high, which only just passes, but is no better than guessing one value for all. The 16 free-energy barriers to a first reaction on metals were 26% off, mostly too low, which misses (rev-vdW-DF2 was 26% off, mostly too low, and misses). The 14 free-energy barriers to a layer's decomposition on metals were 51% off, mostly too high, which misses, and is no better than guessing one value for all (rev-vdW-DF2 was 50% off, and misses). The worst was four times too high, in a perfect layer that left its fragments no free site, and 3 more layers gave no value. The 10 chances that a precursor reacts at a collision were 4.2 decades off, too high in 8, which misses, and is no better than guessing one value for all (rev-vdW-DF2 was 4.0 decades off, too high in 8, and misses). About half of those references are our estimates from the dose that saturates a face, whereas the calculation is for its best site. The 12 chances that H₂ or CH₄ reacts at a collision with a metal were 1.6 decades off, too high in 12, which passes (rev-vdW-DF2 was 1.0 decades off, too high in 10, and passes). The 43 full layers' densities were 27% off, which misses. On metals the outcome was right for 42 of 43 molecules that react on heating, and 18 of 27 that leave whole, which misses. Another 5 of its slowest cases hadn't ended. No rate was checked for a precursor of Mo, Ru or Hf, on a native oxide, or for any precursor on a layer. The SiO₂ slab isn't in its lowest form. The values here count from the slab as it was prepared, unless they say otherwise.", "definitions": "Energies are electronic ones, in eV, with no zero-point term. A binding energy, a top and a reaction energy count from the surface and the molecule apart, and are negative where they lie lower. A reaction's top is its highest saddle, or what stands in for one, and its products may lie higher still. Its barrier is that top above the whole molecule's bound state, as it's given. No barrier was searched between that state and the gas or a path's start, so the desorption barrier is taken as the binding's size. A reaction's values are those of the site where its path was followed, and its product may lie lower at another. A table of the fastest reaction's rates takes each method's own fastest at each temperature. But on a layer each reaction's way in from the gas was followed too, and gives the top where it's the harder step. A layer's loss counts from the intact layer, with any co-reactant apart. It's that of one of the better-held molecules, so a weaker one may go sooner, and the last ones later. A method that has no value for it is given r²SCAN+rVV10's in the fates. Those and the uptakes are a freshly dosed layer's, before any co-reactant. A star marks what is bound to the surface, and ·H a molecule or ligand that has taken up a hydrogen.", "rates": {"about": "Rates are by transition-state theory, from each named method's energies on r²SCAN+rVV10's structures, with a value for each temperature. The spread is the range of the methods' logarithms. rev-vdW-DF2 and optB88-vdW are close kin, so their agreement shows little. Gases are ideal, with their translation, rigid rotation, symmetry number and spin. Calculated vibrations are r²SCAN+rVV10's harmonic ones, of the whole molecule and of the surface's light atoms that it engages. A small imaginary one counts as real, and any under 50 cm⁻¹ is raised to that. Vibrations from the clean face are r²SCAN+rVV10's harmonic ones for the same sort of state without the inhibitor, so they leave out any entropy that crowding takes. Estimated vibrations come from a rule of ours, which turns a gas's rigid motions into soft vibrations and is fitted to calculated ones, so their prefactors are only typical ones. On 919 calculated states, most of them outside that fit, it misses the free energy's thermal part by 12% on average (about 13-fold in a rate at 280 °C), and by far more with bulky ligands, so it's shifted to match a like calculated state where there is one. Every site is taken to cover 0.2 nm², to match the calculated one, to ignore its neighbours and to trap each molecule that strikes it while it's empty. Desorption follows from that by detailed balance. “At once” marks a constant over kT/h, about 10¹³ s⁻¹, where this theory fails and no spread is given. A reaction's rate is how fast an unreacted site is converted for good, if that were its only reaction. A product can fall back until its by-product leaves, or until a further step uses it up, which is assumed to take a second. Only the time that a site spends unreacted is counted, so a rate can exceed that step's. A reaction with no barrier, whose product lies below the bound molecule, is taken straight from the gas, with no wait as that molecule, so its rate is an upper limit. A layer's group that leaves as a molecule counts as lost only once it's in the gas. The rate includes the wait for a molecule, so it can't exceed the collisions, and methods that all reach that limit may still differ on the barrier. Tunnelling, other conformers and a weakly bound molecule's free gliding are left out, so the spread isn't the whole error. These are single steps on an ideal face, and not rates of growth.", "celsius": [150, 250, 350], "pressures_Pa": {"precursor": 10, "inhibitor": 100, "co-reactant": 100}}, "surfaces": {"oxidised W": {"is": "amorphous WO₃ with 4.1 OH per nm² (a model of tungsten's native oxide)", "note": "This is one patch of 1.5 nm² of one glass, whose sites differ from each other and from other patches'. All of its W is W(VI), where a real native oxide has lower oxides and the metal beneath it, which can take or give electrons.", "slab's_band_edges_from_the_vacuum_eV": {"r²SCAN+rVV10": {"highest_filled": -8.19, "lowest_empty": -5.36}, "HSE06-D3(BJ)": {"highest_filled": -8.97, "lowest_empty": -5.14}}}, "SiO₂": {"is": "amorphous SiO₂ with 4.1 OH per nm²", "note": "This is one patch of 1.5 nm² of one glass, whose sites differ from each other and from other patches'. It has strained small rings, and hollows about 5 Å deep.", "slab's_band_edges_from_the_vacuum_eV": {"r²SCAN+rVV10": {"highest_filled": -8.15, "lowest_empty": -1.93}, "HSE06-D3(BJ)": {"highest_filled": -9.09, "lowest_empty": -1.75}}}}, "precursor_on_the_clean_surfaces": {"oxidised W": {"doubts": ["Some of these results are doubtful; see the notes after them."], "whole_molecule": {"held_by": "2 bonds between its Hf and the face's O and 2 hydrogen bonds between its Cl and the face's H", "shortest_distances_Å": {"its Hf to the face's O": 2.19, "its Cl to the face's H": 1.98}, "its_most_stretched_bond": "Hf–Cl, by 7%", "bader_charge_of_the_bound_molecule_e": 0.0, "binding_energy_eV": {"r²SCAN+rVV10": -1.28, "rev-vdW-DF2": -1.02, "optB88-vdW": -1.22, "HSE06-D3(BJ)": -1.38, "ωB97M-V": -1.25, "spread": "0.36 eV (28%)"}, "vibrations": "calculated", "desorption": {"log10_prefactor_per_second_at_250_C": 17.3, "log10_rate_constant_per_second": {"r²SCAN+rVV10": [3.0, 5.8, 7.6], "rev-vdW-DF2": [6.1, 8.3, 9.7], "optB88-vdW": [3.8, 6.4, 8.1], "HSE06-D3(BJ)": [1.9, 4.9], "ωB97M-V": [3.5, 6.1]}}}, "fastest_reaction_by_r²SCAN+rVV10_at_250_C": {"equation": "O–H* + HfCl₄ → O–HfCl₃* + HCl", "sort": "exchange of its Cl with the face's O–H", "lengths_at_its_top_Å": {"O–H, parting": 1.43, "H–Cl, forming": 1.41, "Hf–O, forming": 2.14}, "reaction_energy_with_the_by_product_in_the_gas_eV": {"r²SCAN+rVV10": -0.73, "rev-vdW-DF2": -0.61, "optB88-vdW": -0.75, "HSE06-D3(BJ)": -0.87, "ωB97M-V": -0.77, "spread": "0.26 eV (36%)"}, "desorption_barrier_of_the_by_product_eV": {"r²SCAN+rVV10": 0.3, "rev-vdW-DF2": 0.2, "optB88-vdW": 0.26, "HSE06-D3(BJ)": 0.22, "ωB97M-V": 0.25, "spread": "0.10 eV (33%)"}, "vibrations": "calculated", "log10_prefactor_per_second_at_250_C": 12.6}, "notes_on_the_results": {"doubts": ["D3's coefficients for W switch near these structures, by a step of about 0.12 eV for each such atom, so HSE06-D3(BJ)'s values are less sure."]}}, "SiO₂": {"cell": "1.45 nm², 101 atoms before the gas, 1×1 k-points and 540 eV", "whole_molecule": {"held_by": "2 bonds between its Hf and the face's O and 2 hydrogen bonds between its Cl and the face's H", "shortest_distances_Å": {"its Hf to the face's O": 2.32, "its Cl to the face's H": 2.36}, "its_most_stretched_bond": "Hf–Cl, by 6%", "bader_charge_of_the_bound_molecule_e": -0.04, "binding_energy_eV": {"r²SCAN+rVV10": -1.32, "rev-vdW-DF2": -1.03, "optB88-vdW": -1.28, "HSE06-D3(BJ)": -1.36, "ωB97M-V": -1.44, "spread": "0.41 eV (31%)"}, "vibrations": "calculated", "desorption": {"log10_prefactor_per_second_at_250_C": 17.4, "log10_rate_constant_per_second": {"r²SCAN+rVV10": [3.0, 5.7, 7.6], "rev-vdW-DF2": [6.4, 8.5, 9.9], "optB88-vdW": [3.5, 6.2, 8.0], "HSE06-D3(BJ)": [2.5, 5.4, 7.3], "ωB97M-V": [1.6, 4.6, 6.7], "spread": [4.8, 3.9, 3.2]}}}, "fastest_reaction_by_r²SCAN+rVV10_at_250_C": {"equation": "O–H* + HfCl₄ → O–HfCl₃* + HCl", "sort": "exchange of its Cl with the face's O–H", "lengths_at_its_top_Å": {"O–H, parting": 1.39, "H–Cl, forming": 1.43, "Hf–O, forming": 2.1}, "reaction_energy_with_the_by_product_in_the_gas_eV": {"r²SCAN+rVV10": -0.56, "rev-vdW-DF2": -0.43, "optB88-vdW": -0.59, "HSE06-D3(BJ)": -0.66, "ωB97M-V": -0.67, "spread": "0.24 eV (43%)"}, "desorption_barrier_of_the_by_product_eV": {"r²SCAN+rVV10": 0.5, "rev-vdW-DF2": 0.4, "optB88-vdW": 0.49, "HSE06-D3(BJ)": 0.43, "ωB97M-V": 0.49, "spread": "0.10 eV (20%)"}, "vibrations": "calculated", "log10_prefactor_per_second_at_250_C": 12.5}}}, "inhibitor_on_the_clean_surfaces": {"oxidised W": {"doubts": ["Some of these results are doubtful; see the notes after them."], "whole_molecule": {"held_by": "1 bond between its N and the face's W", "shortest_distances_Å": {"its N to the face's W": 2.44}, "its_most_stretched_bond": "Si–N, by 6%", "bader_charge_of_the_bound_molecule_e": 0.18, "binding_energy_eV": {"r²SCAN+rVV10": -0.9, "rev-vdW-DF2": -0.72, "optB88-vdW": -1.01, "HSE06-D3(BJ)": -0.64, "ωB97M-V": -0.9, "spread": "0.37 eV (41%)"}, "vibrations": "calculated", "desorption": {"log10_prefactor_per_second_at_250_C": 19.6, "log10_rate_constant_per_second": {"r²SCAN+rVV10": [10.7, 12.4, "at once"], "rev-vdW-DF2": [12.9, "at once", "at once"], "optB88-vdW": [9.4, 11.4, 12.7], "HSE06-D3(BJ)": ["at once", "at once", "at once"], "ωB97M-V": [10.7, 12.4, "at once"]}}}, "fastest_reaction_by_r²SCAN+rVV10_at_250_C": {"equation": "O–H* + SiMe₃(NMe₂) → O–SiMe₃* + HNMe₂", "doubts": ["Some of these results are doubtful; see the notes after them."], "sort": "exchange of its NMe₂ with the face's O–H", "vibrations": "calculated and estimated", "notes_on_the_results": {"doubts": ["Its energy rises all the way to its products, with no transition state.", "Another proposed path, which might be lower, came to nothing in DFT."]}}, "other_reactions": [{"equation": "SiMe₃(NMe₂) → SiC₅H₁₅N(H)*, with what it took from the face in brackets", "r²SCAN+rVV10": {"reaction_energy_eV": -1.69}, "notes_on_the_results": {"doubts": ["No barrier was found.", "At 250 °C its product mostly falls back."]}}, {"equation": "SiMe₃(NMe₂) → SiMe₃* + NMe₂*", "doubts": ["Some of these results are doubtful; see the notes after them."], "r²SCAN+rVV10": {"reaction_energy_eV": -1.22}, "notes_on_the_results": {"doubts": ["At 250 °C its product mostly falls back.", "Its reaction energy is that of a lower form of the product, to which no way was calculated."]}}], "notes_on_the_results": {"doubts": ["D3's coefficients for W switch near these structures, by a step of about 0.13 eV for each such atom, so HSE06-D3(BJ)'s values are less sure."]}}, "SiO₂": {"cell": "1.45 nm², 101 atoms before the gas, 1×1 k-points and 540 eV", "whole_molecule": {"held_by": "1 hydrogen bond between its N and the face's H", "shortest_distances_Å": {"its N to the face's H": 1.61}, "its_most_stretched_bond": "Si–N, by 3%", "bader_charge_of_the_bound_molecule_e": 0.12, "binding_energy_eV": {"r²SCAN+rVV10": -1.08, "rev-vdW-DF2": -1.06, "optB88-vdW": -1.3, "HSE06-D3(BJ)": -1.18, "ωB97M-V": -1.06, "spread": "0.24 eV (22%)"}, "vibrations": "calculated", "desorption": {"log10_prefactor_per_second_at_250_C": 18.4, "log10_rate_constant_per_second": {"r²SCAN+rVV10": [6.5, 8.8, 10.3], "rev-vdW-DF2": [9.0, 10.5], "optB88-vdW": [4.0, 6.7, 8.6], "HSE06-D3(BJ)": [5.4, 9.6], "ωB97M-V": [6.9, 9.1, 10.6]}}}, "fastest_reaction_by_r²SCAN+rVV10_at_250_C": {"equation": "O–H* + SiMe₃(NMe₂) → O–SiMe₃* + HNMe₂", "doubts": ["Some of these results are doubtful; see the notes after them."], "sort": "exchange of its NMe₂ with the face's O–H", "lengths_at_its_top_Å": {"O–H, parting": 2.16, "H–N, forming": 1.02, "Si–O, forming": 1.93}, "vibrations": "calculated", "log10_prefactor_per_second_at_250_C": 12.1, "notes_on_the_results": {"doubts": ["An approximate top stands in for its transition state, so its rate is rough.", "Its top is a saddle that a separate search of ours found, and wasn't converged again here."]}}}}, "inhibitor_layers": {"SiO₂": {"form": "a layer of SiC₃H₉ from SiMe₃(NMe₂), held by Si–O bonds, in place of some of the face's H (SiMe₃(NMe₂) + H* → SiC₃H₉* + C₂H₇N)", "molecules_in_the_cell": 4, "molecules_per_nm2": 2.8, "height_Å": 3.1, "bonds_to_the_face": {"Si–O": {"for_each_molecule": 1.0, "mean_Å": 1.67}}, "share_of_the_face_hidden_from_above": 0.79, "widest_opening_from_above_Å": 3.2, "widest_opening_with_one_missing_Å": 5.1, "face's_protons_left_in_the_cell": {"O–H": 2}, "energy_of_adding_the_first_eV": {"r²SCAN+rVV10": -1.06, "rev-vdW-DF2": -0.97, "optB88-vdW": -1.11, "HSE06-D3(BJ)": -1.12, "ωB97M-V": -1.06, "spread": "0.15 eV (14%)"}, "loss_by_heat": {"equation": "C₃H₉OSi* + H* → C₃H₁₀OSi", "doubts": ["Some of these results are doubtful; see the notes after them."], "reaction_energy_with_the_by_product_in_the_gas_eV": {"r²SCAN+rVV10": 2.16, "rev-vdW-DF2": 1.95, "optB88-vdW": 2.21, "HSE06-D3(BJ)": 2.31, "ωB97M-V": 2.17, "spread": "0.36 eV (17%)"}, "vibrations": "calculated and estimated", "log10_rate_per_molecule_per_second": {"r²SCAN+rVV10": [-1.4, 1.1], "rev-vdW-DF2": [-3.7, -0.4, 1.9], "optB88-vdW": [-6.0, -1.5, 1.2], "HSE06-D3(BJ)": [-7.2, -2.5, 0.2], "ωB97M-V": [-5.7, -1.7, 0.8]}, "notes_on_the_results": {"doubts": ["Its top has no imaginary vibration among the atoms that were moved, so it's very flat, or needs more of the face to move.", "A path with a saddle 0.28 eV lower was passed over, for its poorer product or its other stages.", "The step C₃H₉OSi* + H* → C₃H₁₀OSi uses up a cell's 2 remaining acidic H, so by itself it can take at most 2 of its 4 molecules, and only thins the layer.", "The layer is crowded, in that its weakest molecule gains 0.4 eV less than a lone one in r²SCAN+rVV10. Any one molecule's loss can relieve that, so a fast loss may only thin the layer."]}}, "loss_by_H₂O": {"equation": "C₃H₉Si* + H₂O → C₃H₁₀OSi + H*", "doubts": ["Some of these results are doubtful; see the notes after them."], "vibrations": "calculated", "log10_rate_per_molecule_per_second": {"rev-vdW-DF2": [-12.5, -9.8], "HSE06-D3(BJ)": [-14.0, -11.0, -9.0], "ωB97M-V": [-13.4, -10.5, -8.6]}, "notes_on_the_results": {"doubts": ["The layer is crowded, in that its weakest molecule gains 0.4 eV less than a lone one in r²SCAN+rVV10. Any one molecule's loss can relieve that, so a fast loss may only thin the layer."]}}}}, "precursor_on_a_full_layer": {"oxidised W": {"doubts": ["Some of these results are doubtful; see the notes after them."], "whole_molecule": {"held_by": "no bond or hydrogen bond, going by distances", "shortest_distances_Å": {"its Cl to an inhibitor's H": 2.77}, "height_of_its_Hf_above_the_undisturbed_layer's_highest_heavy_atom_Å": 1.2, "bader_charge_of_the_bound_molecule_e": 0.01, "binding_energy_eV": {"r²SCAN+rVV10": -0.41, "rev-vdW-DF2": -0.35, "optB88-vdW": -0.55, "HSE06-D3(BJ)": -0.55, "ωB97M-V": -0.48, "spread": "0.20 eV (49%)"}, "vibrations": "estimated", "desorption": {"log10_rate_constant_per_second": {"r²SCAN+rVV10": [12.9, "at once", "at once"], "rev-vdW-DF2": ["at once", "at once", "at once"], "optB88-vdW": [11.3, 12.3, 12.9], "HSE06-D3(BJ)": [11.2, 12.2, 12.9], "ωB97M-V": [12.1, 13.0, "at once"]}}}, "notes_on_the_results": {"doubts": ["D3's coefficients for W switch near these structures, by a step of about 0.13 eV for each such atom, so HSE06-D3(BJ)'s values are less sure."]}}, "SiO₂": {"note": "These take the layer as given, though r²SCAN+rVV10 doesn't show it to stay at 350 °C.", "cell": "1.45 nm², with 149 atoms in the slab and its layer, 1×1 k-points and a cutoff of 540 eV", "whole_molecule": {"held_by": "no bond or hydrogen bond, going by distances", "shortest_distances_Å": {"its Hf to an inhibitor's C": 2.93}, "height_of_its_Hf_above_the_undisturbed_layer's_highest_heavy_atom_Å": 0.3, "bader_charge_of_the_bound_molecule_e": -0.02, "binding_energy_eV": {"r²SCAN+rVV10": -0.53, "rev-vdW-DF2": -0.39, "optB88-vdW": -0.66, "HSE06-D3(BJ)": -0.67, "ωB97M-V": -0.62, "spread": "0.28 eV (53%)"}, "vibrations": "estimated", "desorption": {"log10_prefactor_per_second_at_250_C": 16.5, "log10_rate_constant_per_second": {"r²SCAN+rVV10": [11.5, 12.5, 13.1], "rev-vdW-DF2": ["at once", "at once", "at once"], "optB88-vdW": [10.0, 11.3, 12.1], "HSE06-D3(BJ)": [9.8, 11.1, 12.0], "ωB97M-V": [10.4, 11.6, 12.4]}}}, "fastest_reaction_by_r²SCAN+rVV10_at_250_C": {"equation": "O–H* + HfCl₄ → O–HfCl₃* + HCl", "doubts": ["Some of these results are doubtful; see the notes after them."], "sort": "exchange of its Cl with the face's O–H", "lengths_at_its_top_Å": {"O–H, parting": 1.55, "H–Cl, forming": 1.36, "Hf–O, forming": 2.05}, "vibrations": "calculated and from the clean face and estimated", "log10_prefactor_per_second_at_250_C": 11.6, "notes_on_the_results": {"doubts": ["Its product is a lower form that another search met, perhaps at another place, and no path to that form was searched."]}}, "other_reactions": [{"equation": "O–[C₃H₉Si]* + HfCl₄ → O–HfCl₃* + [C₃H₉Si]Cl, where the inhibitor's group is in square brackets", "doubts": ["Some of these results are doubtful; see the notes after them."], "notes_on_the_results": {"doubts": ["Its saddle wasn't followed down to the reactants and the products.", "Its product is a lower form that another search met, perhaps at another place, and no path to that form was searched."]}}]}}, "precursor_on_a_layer_with_one_molecule_missing": {"oxidised W": {"doubts": ["Some of these results are doubtful; see the notes after them."], "whole_molecule": {"held_by": "bonding of its Hf to the face's O", "shortest_distances_Å": {"its Hf to the face's O": 2.2}, "height_of_its_Hf_above_the_undisturbed_layer's_highest_heavy_atom_Å": -0.2, "bader_charge_of_the_bound_molecule_e": -0.04, "binding_energy_eV": {"r²SCAN+rVV10": -1.15, "rev-vdW-DF2": -0.94, "optB88-vdW": -1.21, "HSE06-D3(BJ)": -1.28}, "vibrations": "estimated", "desorption": {"log10_prefactor_per_second_at_250_C": 17.7, "log10_rate_constant_per_second": {"r²SCAN+rVV10": [4.6, 7.1, 8.8], "rev-vdW-DF2": [7.2, 9.2, 10.6], "optB88-vdW": [4.0, 6.6, 8.4], "HSE06-D3(BJ)": [3.1, 5.9, 7.8], "ωB97M-V": [3.2, 6.0, 7.8], "spread": [4.1, 3.3, 2.8]}}}, "other_reactions": [{"equation": "O–[C₃H₉Si]* + HfCl₄ → O–HfCl₃* + [C₃H₉Si]Cl, where the inhibitor's group is in square brackets"}], "notes_on_the_results": {"doubts": ["D3's coefficients for W switch near these structures, by a step of about 0.13 eV for each such atom, so HSE06-D3(BJ)'s values are less sure."]}}, "SiO₂": {"note": "These take the layer as given, though r²SCAN+rVV10 doesn't show it to stay at 350 °C.", "cell": "1.45 nm², with 137 atoms in the slab and its layer, 1×1 k-points and a cutoff of 540 eV", "whole_molecule": {"held_by": "bonding of its Hf to the face's O", "shortest_distances_Å": {"its Hf to the face's O": 2.35}, "height_of_its_Hf_above_the_undisturbed_layer's_highest_heavy_atom_Å": -0.4, "bader_charge_of_the_bound_molecule_e": -0.06, "binding_energy_eV": {"r²SCAN+rVV10": -0.91, "rev-vdW-DF2": -0.67, "optB88-vdW": -0.95, "HSE06-D3(BJ)": -0.96, "ωB97M-V": -1.04, "spread": "0.37 eV (41%)"}, "vibrations": "estimated", "desorption": {"log10_prefactor_per_second_at_250_C": 17.4, "log10_rate_constant_per_second": {"r²SCAN+rVV10": [6.4, 8.5, 9.9], "rev-vdW-DF2": [9.2, 10.8, 11.9], "optB88-vdW": [5.9, 8.1, 9.6], "HSE06-D3(BJ)": [5.8, 8.0], "ωB97M-V": [4.8, 7.2, 8.8]}}}, "fastest_reaction_by_r²SCAN+rVV10_at_250_C": {"equation": "O–H* + HfCl₄ → O–HfCl₃* + HCl", "sort": "exchange of its Cl with the face's O–H", "lengths_at_its_top_Å": {"O–H, parting": 1.37, "H–Cl, forming": 1.45, "Hf–O, forming": 2.12}, "desorption_barrier_of_the_by_product_eV": {"r²SCAN+rVV10": 0.49, "rev-vdW-DF2": 0.39, "optB88-vdW": 0.46, "HSE06-D3(BJ)": 0.42, "ωB97M-V": 0.45, "spread": "0.10 eV (20%)"}, "vibrations": "calculated and from the clean face and estimated", "log10_prefactor_per_second_at_250_C": 13.1}, "other_reactions": [{"equation": "O–[C₃H₉Si]* + HfCl₄ → O–HfCl₃* + [C₃H₉Si]Cl, where the inhibitor's group is in square brackets"}]}}, "comparison": {"about": "These are calculated steps on ideal slabs, and no forecast of whether or where a film grows, even where the methods agree. A rule that we built on such steps called 22 of 50 published cases of selective deposition rightly (44%), where always saying “no selectivity” gets 25. What follows comes from the same states as the rates above. The precursor's uptake is how often an empty site gains it for at least a second. Where the bound molecule stays that long, every collision is assumed to count, less any that a calculated saddle before that state turns back. Otherwise it's the collisions times the chance of its likeliest reaction that leaves its central atom there. It has a range where a product can fall back or carry that atom off, or where the whole molecule, if it ignored its neighbours, would fill most sites but leaves within a second, as the further step that uses that state up takes a second or no time. Where r²SCAN+rVV10 has a by-product leave within that second, its calculated exit is the further step, and gives no range. By our own criterion the inhibitor stays where a lone molecule takes the layer's form within 100 s at 100 Pa, and then can't return to the gas within a second. A form that loses an H to a metal, or an acidic one to a bare metallic nitride's N or a metal's adsorbed O (whose hop to the metal is assumed), stays instead unless it's over 0.2 eV uphill in free energy, with that H adsorbed or gone as H₂ at 0.1 Pa, and always where we lack the H's energy. The layer is then taken to be complete, unless heat removes one of its molecules, or takes one over the top of a scission on a metal (other than a β hydrogen's), within a second, which may only thin it, and the precursor then has no rate. Nor has it where a form that wouldn't last crosses such a top, or loses one of two fragments other than H, sooner than it returns to the gas. Otherwise, where no form stays the surface is taken to be clean, though a few molecules may still break there, and where only another form does, whose layer wasn't calculated, the precursor has no rate. A layer is full by our own cut-off on what a further molecule gains, and a missing molecule's site is as it was before the inhibitor came. Further bonds, cross-links and reactions of a molecule's leftover ligands are left out, and only a few sorts of loss were searched. A form that has given off a by-product is assumed not to return, though on a hydroxylated oxide it might, by taking a neighbouring OH's proton.", "the_inhibitor's_fate": {"oxidised W": {"r²SCAN+rVV10": ["stays", "stays", "stays"], "rev-vdW-DF2": ["stays", "stays", "is thinned by heat"], "optB88-vdW": ["stays", "stays", "stays"], "HSE06-D3(BJ)": ["stays", "stays", "stays"], "ωB97M-V": ["stays", "stays", "stays"]}, "SiO₂": {"r²SCAN+rVV10": ["stays", "stays", "is thinned by heat"], "rev-vdW-DF2": ["stays", "stays", "is thinned by heat"], "optB88-vdW": ["stays", "stays", "is thinned by heat"], "HSE06-D3(BJ)": ["stays", "stays", "is thinned by heat"], "ωB97M-V": ["stays", "stays", "is thinned by heat"]}}, "log10_of_the_precursor's_uptake_on_oxidised W_over_that_on_SiO₂": {"without the inhibitor": {"r²SCAN+rVV10": [0.0, 0.0, 0.0], "rev-vdW-DF2": [0.1, 0.4, 0.9], "optB88-vdW": [0.0, 0.0, 0.1], "HSE06-D3(BJ)": [0.0, 0.0, 0.0], "ωB97M-V": [0.0, 0.0, 0.0], "spread": [0.1, 0.4, 0.9]}}, "at_250_C": {"the inhibitor": "By r²SCAN+rVV10, on oxidised W the inhibitor stays, and on SiO₂ it stays. On SiO₂ the inhibitor's own barrier is rough, as its top is no saddle. On SiO₂ heat removes a better-held molecule of the layer in very roughly 10^1 s (C₃H₉OSi* + H* → C₃H₁₀OSi, +2.2 eV), but that uses up the acidic H, and so only thins it. What that leaves can differ from the calculated gap. On SiO₂ one more molecule would still lower the free energy, by about 0.5 eV. On SiO₂ our full layer is denser than most measured trimethylsilyl layers on silica, so a real one may block far less.", "without the inhibitor": "By r²SCAN+rVV10, on oxidised W the precursor is taken up by reacting (O–H* + HfCl₄ → O–HfCl₃* + HCl), at about 10^4 s⁻¹. On SiO₂ the precursor is taken up by reacting (O–H* + HfCl₄ → O–HfCl₃* + HCl), at about 10^4 s⁻¹. Its calculated uptake is within tenfold on the two by all 5 methods. It's over 1 s⁻¹ on both by all 5 methods."}}}